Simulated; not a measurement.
{"formula": "C8H24Cl2N2Si4", "space_group": "P2_1/c", "property": "effective masses", "method": {"name": "r²SCAN+rVV10 without spin–orbit coupling or phonons, as the bare bands' conductivity masses, averaged over each edge's carriers at 300 K", "program": "The DFT code and BoltzTraP2 26.3.1"}, "notes": ["A carrier's mass is the harmonic mean over directions.", "The distance to the next band is the least at one k-point, among the states within 0.1 eV of the edge.", "A density-of-states mass gives the effective density of states at 300 K, and can lie under the conductivity mass where a band isn't parabolic.", "The remaining notes are on the crystal's structure and ground state.", "In a crystal of molecules, the gap in r²SCAN+rVV10 was typically 35 to 45% narrower than by G₀W₀ in our tests."], "caution": "Some of these results are doubtful; see the notes after them.", "values": {"electron_mass_mₑ": 0.56, "electron_masses_by_direction_mₑ": {"at 17° from [10−1]": 0.51, "along b": 0.57, "at 18° from [101]": 0.61}, "electron_density_of_states_mass_mₑ": 0.56, "effective_density_of_conduction_states_at_300_K_per_cm3": 1e+19, "conduction_bottom_at": "Γ", "distance_to_the_next_conduction_band_eV": 0.6, "hole_mass_mₑ": 7.6, "hole_masses_by_direction_mₑ": {"at 4° from a": 3.4, "at 4° from the normal to the ab plane": 18, "along b": 22}, "hole_density_of_states_mass_mₑ": 5.8, "effective_density_of_valence_states_at_300_K_per_cm3": 3.5e+20, "valence_top_at": "Γ", "distance_to_the_next_valence_band_eV": 0.0}, "structure": {"cell": {"a": 6.179, "b": 13.16, "c": 11.463, "beta": 113.13}, "sites": [["N", "4e", 0.1587, 0.0057, 0.1062], ["H", "4e", 0.0169, 0.7464, 0.6204], ["H", "4e", 0.236, 0.2641, 0.5206], ["H", "4e", 0.2063, 0.1576, 0.8897], ["H", "4e", 0.1389, 0.7008, 0.3526], ["H", "4e", 0.3601, 0.1913, 0.2958], ["H", "4e", 0.3344, 0.5962, 0.4061], ["H", "4e", 0.3641, 0.7028, 0.5059], ["H", "4e", 0.3817, 0.1051, 0.5846], ["H", "4e", 0.3735, 0.1117, 0.7363], ["H", "4e", 0.4047, 0.6781, 0.7948], ["H", "4e", 0.3907, 0.6369, 0.2208], ["H", "4e", 0.4261, 0.625, 0.0758], ["Si", "4e", 0.0344, 0.5934, 0.4984], ["Si", "4e", 0.3183, 0.0055, 0.2652], ["C", "4e", 0.1107, 0.1923, 0.9419], ["C", "4e", 0.2375, 0.6535, 0.435], ["C", "4e", 0.4798, 0.1263, 0.3212], ["C", "4e", 0.4913, 0.1084, 0.6859], ["Cl", "4e", 0.0865, 0.5053, 0.8597]], "relaxed_in": "r²SCAN+rVV10", "starting_structure": "a measured one from the Crystallography Open Database"}, "ground_state": {"method": "r²SCAN+rVV10", "program": "dft", "energy_above_hull_meV_per_atom": 29, "magnetic_order": "none"}, "notes_on_the_results": {"notes": ["The remaining notes are on the crystal's structure and ground state.", "The crystal's relaxation moved far from the starting structure.", "Its volume ends 6% smaller than in the measured structure from which it began. The calculation leaves out thermal and zero-point expansion."], "on_the_method": {"known_error": "We have no test on crystals of molecules or on bands as narrow as its holes', whose masses depend strongly on the functional, and whose real carriers often hop as small polarons."}}, "run_times": {"this_property": ["r²SCAN+rVV10 single point with band energies, 6 runs (80 atoms, 12 k-points): from 11 s (bands at 24 k-points) to 3.1 min (bands at 320 k-points) on 16 vCPUs, summing to 7.7 min.", "BoltzTraP2, band interpolation and Boltzmann transport (80 atoms, 6 bands, 315 irreducible k-points): 6 s on 4 vCPUs (Intel Xeon).", "Together these used 2.1 vCPU-hours."]}}